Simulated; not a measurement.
{"formula": "LiInTe2", "space_group": "I-42d", "property": "Seebeck coefficient against doping and temperature", "of": {"carriers": "holes"}, "method": {"name": "Boltzmann equation at a constant relaxation time, on r²SCAN's bands with spin–orbit coupling and without rVV10", "program": "The DFT code and BoltzTraP2 26.3.1", "known_error": "In our only tests with gaps over 1 eV in r²SCAN, on three oxides and TiCoSb, whose gaps reach 2.2 eV, it fell short of all 14 measured coefficients, typically by a third."}, "notes": ["BoltzTraP2 interpolated the bands from 135 k-points that symmetry leaves distinct, and misses further points near the edges by about 1 meV.", "Each mass is that of one parabolic band with as many holes and the same conductivity or Seebeck coefficient.", "The values without an axis are for grains of all orientations side by side.", "While one sign of carrier conducts, the coefficient depends on how the relaxation time changes with energy, and not on its length. The second set of values has scattering in proportion to the density of states, which in doped crystals missed measurements by more, nearly always falling short, and sometimes had the wrong sign.", "The highest power factor is sought among the dopings of 10¹⁷ to 10²¹ per cm³ that give the coefficient the carriers' own sign, and leave the Fermi level within 0.5 eV of the gap.", "Doping only moves the Fermi level in the static crystal's bands, which is crude at 10²¹ per cm³. Phonon drag and polarons are left out, and whether the crystal can be so doped or so heated isn't calculated.", "The remaining notes are on the crystal's structure and ground state.", "The gap in r²SCAN+rVV10 is typically 20 to 30% too narrow, by our tests.", "With spin–orbit coupling a gap in r²SCAN+rVV10 is usually too narrow, so it needn't be nearer the real one than the gap without."], "caution": "Some of these results are doubtful; see the notes after them.", "structure": {"cell": {"a": 6.441, "c": 12.598}, "sites": [["Li", "4a", 0, 0, 0], ["In", "4b", 0, 0, 0.5], ["Te", "8d", 0.2422, 0.25, 0.125]], "relaxed_in": "r²SCAN+rVV10", "starting_structure": "a calculated one from the Materials Project"}, "values": {"net_doping_per_cm3": [1e+18, 1e+19, 1e+20, 1e+21], "seebeck_coefficient_microvolt_per_K": {"300 K": [472, 285, 132, 40], "600 K": [594, 397, 213, 78], "900 K": [657, 460, 268, 108]}, "seebeck_coefficient_with_scattering_by_density_of_states_microvolt_per_K": {"300 K": [361, 182, 75, 12], "600 K": [498, 304, 139, 29], "900 K": [570, 373, 189, 47]}, "seebeck_coefficient_by_axis_microvolt_per_K": {"a": {"300 K": [484, 294, 133, 39], "600 K": [597, 400, 213, 76], "900 K": [657, 460, 267, 106]}, "c": {"300 K": [454, 268, 129, 41], "600 K": [588, 392, 212, 81], "900 K": [658, 460, 270, 113]}}, "conductivity_over_relaxation_time_1e18_per_ohm_m_s": {"300 K": [0.042, 0.41, 3.8, 31], "600 K": [0.037, 0.37, 3.6, 30], "900 K": [0.034, 0.34, 3.3, 28]}, "conductivity_over_relaxation_time_by_axis_1e18_per_ohm_m_s": {"a": {"300 K": [0.039, 0.39, 3.8, 31], "600 K": [0.037, 0.37, 3.6, 30], "900 K": [0.034, 0.34, 3.3, 28]}, "c": {"300 K": [0.047, 0.45, 3.8, 32], "600 K": [0.039, 0.38, 3.6, 31], "900 K": [0.035, 0.35, 3.4, 29]}}, "undoped_seebeck_coefficient_microvolt_per_K": {"900 K": -23}, "undoped_seebeck_coefficient_with_scattering_by_density_of_states_microvolt_per_K": {"900 K": -462}, "undoped_seebeck_coefficient_by_axis_microvolt_per_K": {"a": {"900 K": -151}, "c": {"900 K": 334}}, "undoped_conductivity_over_relaxation_time_1e18_per_ohm_m_s": {"900 K": 0.00011}, "undoped_conductivity_over_relaxation_time_by_axis_1e18_per_ohm_m_s": {"a": {"900 K": 0.00013}, "c": {"900 K": 9e-05}}, "undoped_carriers_of_each_sign_per_cm3": {"900 K": 1600000000000000.0}, "fermi_level_below_the_valence_band_top_eV": {"300 K": [-0.07, 0.0, 0.09, 0.31], "600 K": [-0.21, -0.09, 0.05, 0.29], "900 K": [-0.37, -0.19, 0.0, 0.27]}, "conductivity_mass_in_electron_masses": {"300 K": [0.68, 0.69, 0.74, 0.9], "600 K": [0.75, 0.76, 0.78, 0.93], "900 K": [0.82, 0.82, 0.84, 1.0]}, "seebeck_mass_in_electron_masses": {"300 K": [0.85, 0.9, 1.1, 1.3], "600 K": [1.1, 1.1, 1.2, 1.3], "900 K": [1.2, 1.2, 1.2, 1.3]}, "highest_power_factor_over_relaxation_time_1e10_W_per_m_K2_s": {"300 K": 6.8, "600 K": 20, "900 K": 35}, "doping_at_that_power_factor_per_cm3": {"300 K": 1e+20, "600 K": 4e+20, "900 K": 6e+20}, "seebeck_coefficient_at_that_power_factor_microvolt_per_K": {"300 K": 112, "600 K": 124, "900 K": 140}, "gap_of_these_bands_eV": 1.71}, "ground_state": {"method": "r²SCAN+rVV10", "program": "dft", "energy_above_hull_meV_per_atom": 0, "magnetic_order": "none"}, "notes_on_the_results": {"notes": ["The bands have a gap of 1.71 eV, against a gap of 1.97 eV without spin–orbit coupling.", "Within 0.3 eV of their top, the valence bands have maxima at Γ (one valley) and at Γ (one valley, 0.06 eV lower).", "The undoped values hang on the gap, and the coefficient above all on the assumption that electrons and holes have the same relaxation time. At 900 K they hold only for a perfect crystal, since a real one's defects can outnumber so few carriers. At 900 K the coefficient can be tens of μV/K off, since the sums count no state over 18 kT from the Fermi level. At 300 and 600 K the gap is too wide for the sums to give them."]}, "run_times": {"this_property": ["r²SCAN single point, 2 runs (8 atoms): 10 s (32 k-points) and 13 s (147 k-points) on 4 vCPUs (Intel Xeon).", "r²SCAN single point with band energies, 2 runs (8 atoms, 32 k-points): 7 s (bands at 3 k-points) and 23 s (bands at 39 k-points) on 4 vCPUs (Intel Xeon).", "r²SCAN+SOC single point with band energies, 3 runs (8 atoms, 32 k-points): from 25 s (bands at 4 k-points) to 3.5 min (bands at 96 k-points) on 4 vCPUs (Intel Xeon), summing to 4.8 min.", "r²SCAN+SOC single point with band energies (8 atoms, 32 k-points, bands at 51 k-points): 21 s on 16 vCPUs (AMD EPYC).", "BoltzTraP2, band interpolation and Boltzmann transport (8 atoms, 18 bands, 135 irreducible k-points): 12 s on 4 vCPUs (AMD EPYC).", "BoltzTraP2, band interpolation and search for valleys (8 atoms, 18 bands, 135 irreducible k-points): 8 s on 4 vCPUs (AMD EPYC).", "Together these used 29 vCPU-minutes."]}}